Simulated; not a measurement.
{"formula": "CoMnRuO6", "space_group": "P4_2nm", "property": "Bader charges", "method": {"name": "r²SCAN+U (U = 2.3 eV on Co and 1.7 eV on Mn), with Bader's analysis of the density", "program": "our DFT code", "known_error": "In our tests on over 100 crystals, our DFT code's and VASP's mean charges of an element differed by 0.01 e in the median, and by about 0.3 e at most, in perchlorates, where our DFT code's match a calculation with all the electrons."}, "notes": ["A Bader charge is not an oxidation state: in a salt it's usually smaller, and in an alloy it also counts how the atoms share the space.", "Our own script averages the atoms' charges, and gives any maximum of the density on a bond between two like atoms of a non-metal or metalloid to those atoms.", "Electrons between the atoms, as in an electride, count as an atom's unless the density has a maximum there.", "The remaining notes are on the crystal's structure and ground state.", "r²SCAN+U can choose the wrong magnetic order, or give one to a crystal that really has none."], "caution": "The crystal's structure or ground state is in some doubt; see the notes after the results.", "values": {"mean_charges_e": {"Co": 1.59, "Mn": 2.03, "Ru": 2.09, "O": -0.95}, "mean_basin_volumes_Å3": {"Co": 7.1, "Mn": 6.7, "Ru": 9.7, "O": 10.3}}, "structure": {"cell": {"a": 4.399, "c": 8.8}, "sites": [["Co", "2a", 0, 0, 0], ["Mn", "2a", 0, 0, 0.3343], ["Ru", "2a", 0, 0, 0.6661], ["O", "4c", 0.1942, 0.1942, 0.1665], ["O", "4c", 0.1961, 0.1961, 0.8364], ["O", "4c", 0.1977, 0.1977, 0.496]], "relaxed_in": "r²SCAN+U (U = 2.3 eV on Co and 1.7 eV on Mn)", "starting_structure": "a calculated one from the Alexandria database"}, "ground_state": {"method": "r²SCAN+U", "program": "our DFT code", "energy_above_hull_meV_per_atom": 25, "magnetic_order": "ferrimagnetic"}, "notes_on_the_results": {"notes": ["The remaining notes are on the crystal's structure and ground state.", "The crystal comes out as a metal with its U, which suits insulators: a U favours moments, and an order of charges or orbitals that would open a gap can be missed.", "The ground state leaves out spin–orbit coupling, which is strong on Ru, and can change or remove the moments, and with them the order and any gap."]}, "run_times": {"this_property": ["Our DFT code, r²SCAN+U single point with Bader charges (18 atoms, 512 k-points, spin-polarised): 62 s on 16 vCPUs (AMD EPYC)."]}}